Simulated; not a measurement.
{"formula": "HfMn3Rh4", "space_group": "Im-3m", "property": "orbital make-up of the electronic states", "method": {"name": "r²SCAN, with Löwdin's projections of the states", "program": "our DFT code", "known_error": "In our tests on 61 crystals, our DFT code and VASP agreed within 0.05 eV on a centre and 1 point on a share nine times in ten, but another choice of orbitals often changes a share by 10 to 60% of itself, and typically moves a centre by 0.1 eV, or by 0.3 for an early metal's d and 0.7 for a metal's p."}, "notes": ["Our DFT code projects the states on free atoms' orbitals, made orthogonal by Löwdin's method, and our own script averages over energy, so counts and shares are approximate.", "A shell's centre is the mean energy of the middle 80% of its filled states, over all its element's atoms, and its marks are the means around their 10% and 90% points. Its count includes its share of the bonds, so a formally empty shell has one too.", "Energies are from the Fermi level, and states are counted down to −12 eV, or −17 for Hf 5d. A shell may have gaps between its marks, so its centre is a mean and needn't be a level. Weight in a distant band can pull a mark far out, and the centre too.", "Densities of states are of both spins, and are converged to about 5%, except beside narrow peaks and in dips. Those at the Fermi level are averaged over about 0.1 eV, so beside a steep edge they take in its tail.", "The rest of the states lies in shells that aren't named, such as most elements' outer s, or in no orbital, as between the atoms. Most metals' empty p shells aren't projected on, so their neighbours' counts and shares take in part of that weight.", "These states are calculated without spin–orbit coupling, which would split Hf 5d.", "The remaining notes are on the crystal's structure and ground state.", "r²SCAN can give a metal moments that are too large, or that the real one lacks, and can choose the wrong order.", "r²SCAN's large moments on Mn made several metals' volumes over 5% too large in our tests."], "caution": "The crystal's structure or ground state is in some doubt; see the notes after the results.", "structure": {"cell": {"a": 6.187}, "sites": [["Hf", "2a", 0, 0, 0], ["Mn", "6b", 0, 0.5, 0.5], ["Rh", "8c", 0.25, 0.25, 0.25]], "relaxed_in": "r²SCAN", "starting_structure": "a calculated one from the Alexandria database"}, "values": {"filled_shells": {"Hf 5d": {"electrons_per_atom": 2.9, "centre_eV": -3.25, "lower_mark_eV": -4.8, "upper_mark_eV": -1.0}, "Mn 3d": {"electrons_per_atom": 5.5, "centre_eV": -2.62, "lower_mark_eV": -4.4, "upper_mark_eV": -0.9}, "Rh 4d": {"electrons_per_atom": 8.4, "centre_eV": -2.58, "lower_mark_eV": -4.4, "upper_mark_eV": -0.9}}, "states_at_the_fermi_level_per_eV_per_atom": 0.49, "mean_states_per_eV_per_atom_in_ranges_from_the_fermi_level": {"−1.5 to 0 eV": 1.13, "−0.3 to 0 eV": 0.64, "0 to 0.3 eV": 0.29, "0 to 1.5 eV": 0.32}, "shares_at_the_fermi_level_percent": {"Rh 4d": 45, "Mn 3d": 29, "Hf 5d": 6, "the rest": 20}, "states_at_the_fermi_level_per_eV_per_atom_of_its_element": {"Hf 5d": 0.26, "Mn 3d": 0.38, "Rh 4d": 0.44}}, "ground_state": {"method": "r²SCAN", "program": "our DFT code", "energy_above_hull_meV_per_atom": 9, "magnetic_order": "ferromagnetic"}, "notes_on_the_results": {"notes": ["Within 1.5 eV of the Fermi level the density of states, per eV and atom and averaged over about 0.1 eV, is highest (2.29) at −1.45 eV. Within 1.5 eV of the Fermi level it is lowest (0.10) at +0.55 eV.", "The remaining notes are on the crystal's structure and ground state.", "The crystal lies 9 meV per atom above another structure of this formula, one from our own calculations in space group Cmmm."]}, "run_times": {"this_property": ["Our DFT code, r²SCAN single point with density of states (8 atoms, 8×8×8 k-mesh, 15×15×15 k-mesh for the density of states, spin-polarised): 22 s on 16 vCPUs (AMD EPYC)."]}}